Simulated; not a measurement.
{"material": "amorphous SiO₂/largely crystalline HfO₂ with an oxide layer of 75% Pr and 25% Ba", "family": "dipole layers between amorphous silica and largely crystalline hafnia", "design": {"dopant": "Ba", "codopant": "Pr", "share": 75}, "added_cations_1e14_per_cm2": {"Ba": 1.81, "Pr": 5.44}, "method": "Learned potentials made this structure. NEP89 quenched the two films, and PET-MAD relaxed them, and then, with every mass set to 25 u, melted the middle of the stack at 5000 K, held it at 3200 K for 4.5 ps, cooled it to 1400 K in 9 ps and then to 100 K, and relaxed it. r²SCAN in our DFT code at 500 eV (PAW, Γ point, dipole correction) then relaxed it for up to 12 steps, towards 0.12 eV/Å. Atoms tagged 0 stayed where the potentials put them, and those tagged 2 moved as one body. The undoped stacks' and crystalline oxides' values were calculated beforehand in our DFT code, with the same PAW files. A threshold shift is the vacuum step of a blank, which is the same stack with a layer of HfO₂, less this stack's. The learned potential is poor for open 4f shells, so it melted La in place of Pr, and only the DFT relaxation tells the two apart. There Pr is trivalent, with its 4f electrons held in the core, so their levels are left out of the gap.", "check_against_measurements": "This method missed its check: for six elements, differences between mean shifts were 0.32 V off, where 0.25 was allowed and predicting no change gives 0.44. That supports a large change's direction, and not its size. The other quantities are unchecked. No measured shift was compared for Ba. No measured shift was compared for Pr.", "limits": "There is no silicon channel, gate metal or fixed charge, and the layer was put at the interface by hand. The potentials have no explicit long-range electrostatics. PET-MAD's energies favour large dipoles more than r²SCAN's do, so it probably exaggerates differences between layers. The slab's free faces can set its gap. The melt's height is fixed by an assumed volume for each oxide, which the added thickness mostly repeats.", "note": "This is one small glass. Its step scatters from glass to glass by 0.6 to 1.2 V, depending on the layer, so only the mean of many is a prediction. A state's shares are as our DFT code divides it among the atoms, and another division would give other shares.", "caution": "Some of these results are doubtful; see the notes after them.", "zero_of_the_shifts": "The blank only adds HfO₂ to HfO₂, which should shift nothing, yet its vacuum step lies 0.26 ± 0.05 V from that of the stack with no layer, for an unknown cause. So the zero of these shifts is unsure by about that much, and those from the blank were mostly more negative than the measured ones.", "threshold_shift_of_all_cells_V": {"mean": -0.905, "standard_error": 0.081, "cells": 128, "mean_from_the_stack_with_no_layer": -0.641}, "r2SCAN": {"vacuum_step_hafnia_less_silica_eV": -1.137, "slab_gap_eV": 3.477, "highest_filled_state_shares": {"O": 0.94, "Si": 0.05, "Hf": 0.0, "Pr": 0.0, "Ba": 0.01}, "lowest_empty_state_shares": {"O": 0.55, "Si": 0.03, "Hf": 0.27, "Pr": 0.13, "Ba": 0.02}, "threshold_shift_V": -0.356, "largest_force_left_eV_per_angstrom": 0.104, "dopants": {"Ba": {"effective_coordination_number": 4.84, "oxygen_bond_angstrom": 2.698, "share_of_its_oxygens_on_Si": 0.75, "share_of_its_oxygens_on_Hf": 0.42}, "Pr": {"effective_coordination_number": 6.28, "oxygen_bond_angstrom": 2.459, "share_of_its_oxygens_on_Si": 0.38, "share_of_its_oxygens_on_Hf": 0.83}}, "Si_O_Si_bridges": 42, "oxygens_on_one_Si": 12, "O_O_bonds": 0}, "HSE06_on_that_structure": {"vacuum_step_hafnia_less_silica_eV": -1.222, "slab_gap_eV": 4.594}, "structure_from_the_learned_potentials": {"cell_angstrom": [10.5, 10.5, 30.0], "elements": "O Si Si O O Si Si O O Si O O Si O O O O O Si O O O O O O O O O Si O O Si O O O Si Si O O O Si O O O Si O O Si O O Si Si Si O Si O O O O Si O O Si Si Si O Si Si O O O O Hf Hf O Hf Hf O O O Hf Hf O O O O O O O O O O Hf O O O Hf Hf Hf O O O O O O Hf O Hf O O O O O O O O O Hf Hf Hf O O O Hf O O O Hf O O Hf Hf Hf O O Hf O O Hf O O Hf O Hf O Pr O O O Pr O Pr O O O Pr O Pr Ba Pr Ba O O", "tags": "1000101111101001001100001010101011101111000010000101110001101010001001101211121122121222121222211212211122211212112222212111111212112122221111221111111111111111111", "positions_angstrom": [[10.07, 10.383, 10.272], [2.773, 7.508, 6.342], [5.548, 6.995, 7.146], [3.584, 1.217, 8.087], [2.125, 0.139, 10.63], [3.217, 6.475, 8.852], [9.66, 5.796, 10.747], [3.739, 2.219, 15.035], [5.735, 2.296, 10.34], [5.875, 0.754, 10.749], [8.391, 2.403, 9.621], [2.497, 7.604, 7.941], [2.992, 1.893, 13.654], [8.548, 8.969, 6.184], [0.393, 4.509, 6.92], [2.109, 8.48, 12.212], [6.854, 7.806, 7.658], [10.115, 5.268, 9.283], [3.205, 0.995, 9.696], [4.494, 0.131, 10.266], [9.142, 8.653, 8.754], [6.147, 5.694, 6.384], [2.276, 0.732, 5.954], [8.913, 0.657, 7.721], [2.053, 4.396, 11.98], [10.33, 0.14, 5.577], [0.463, 10.398, 12.958], [8.212, 4.478, 7.628], [1.852, 10.136, 12.17], [4.796, 1.503, 5.804], [9.425, 4.283, 11.467], [2.027, 4.667, 6.874], [2.939, 6.751, 10.43], [6.477, 1.996, 14.577], [2.827, 2.507, 10.122], [0.05, 9.358, 9.175], [5.662, 3.848, 9.856], [2.996, 0.286, 13.205], [6.219, 0.488, 12.328], [5.753, 5.999, 15.75], [6.69, 4.342, 7.085], [7.545, 0.778, 5.46], [4.416, 7.71, 6.19], [2.776, 3.269, 6.464], [7.218, 1.401, 13.292], [5.593, 3.934, 8.227], [2.401, 5.958, 5.906], [9.656, 5.201, 7.736], [9.346, 6.672, 7.125], [7.872, 2.462, 12.259], [8.824, 0.057, 6.189], [3.204, 3.569, 11.297], [1.609, 7.416, 11.059], [0.843, 8.131, 9.879], [1.202, 10.078, 6.282], [2.55, 5.073, 8.362], [4.798, 6.534, 8.506], [8.478, 6.778, 10.931], [4.392, 4.477, 10.614], [6.364, 1.635, 6.218], [7.035, 4.413, 10.5], [6.475, 1.238, 7.8], [8.184, 3.346, 10.935], [3.366, 1.736, 6.571], [7.773, 1.135, 8.783], [0.888, 9.844, 7.872], [7.266, 6.565, 15.659], [8.456, 7.984, 7.45], [6.737, 3.186, 5.973], [3.833, 2.632, 12.491], [7.163, 0.138, 9.958], [1.851, 8.677, 5.688], [4.772, 3.382, 20.449], [4.635, 2.186, 24.114], [8.521, 2.408, 18.778], [8.023, 3.798, 20.234], [1.07, 8.518, 20.415], [2.884, 1.038, 24.538], [3.784, 7.627, 19.1], [5.0, 9.784, 18.706], [2.882, 10.104, 23.01], [6.387, 10.102, 23.009], [10.336, 7.49, 16.788], [4.634, 3.439, 22.532], [2.994, 4.429, 20.775], [6.387, 8.729, 24.478], [9.885, 8.728, 24.49], [8.146, 8.691, 22.527], [7.586, 7.704, 14.577], [2.882, 6.29, 24.539], [7.951, 10.072, 18.739], [4.635, 0.715, 22.723], [9.882, 4.848, 23.015], [8.134, 5.967, 22.719], [6.386, 1.037, 24.537], [5.681, 9.599, 15.336], [8.047, 8.804, 20.344], [4.634, 7.437, 24.11], [1.531, 6.352, 16.835], [1.126, 8.691, 22.527], [8.137, 3.441, 22.53], [9.369, 7.549, 19.601], [6.306, 4.776, 20.873], [4.314, 1.698, 19.46], [1.134, 0.718, 22.721], [2.881, 4.85, 23.017], [4.633, 5.964, 22.724], [1.222, 4.676, 19.728], [2.62, 5.088, 17.983], [6.386, 3.479, 24.485], [3.416, 0.424, 16.834], [8.137, 0.718, 22.718], [6.359, 10.058, 20.898], [9.487, 2.943, 14.764], [1.133, 3.44, 22.534], [2.88, 8.73, 24.478], [6.384, 6.289, 24.537], [8.137, 2.185, 24.112], [6.384, 4.851, 23.014], [9.134, 6.425, 17.977], [4.636, 8.689, 22.527], [0.101, 5.093, 17.915], [2.852, 9.498, 20.876], [6.251, 0.87, 19.179], [9.937, 0.523, 16.302], [9.872, 4.534, 20.738], [9.93, 9.855, 20.816], [8.136, 7.437, 24.11], [1.34, 9.52, 18.655], [9.88, 3.477, 24.488], [10.243, 1.165, 14.467], [5.096, 0.867, 15.749], [1.131, 7.438, 24.111], [1.267, 2.702, 18.921], [9.881, 6.285, 24.539], [9.885, 10.099, 23.012], [9.884, 1.034, 24.539], [1.132, 5.965, 22.723], [4.767, 8.706, 20.444], [1.758, 5.619, 15.071], [2.92, 7.867, 16.501], [3.159, 9.258, 17.887], [2.884, 3.48, 24.49], [1.134, 2.184, 24.116], [8.409, 5.427, 15.861], [10.28, 0.901, 18.8], [7.412, 7.395, 17.152], [0.467, 6.391, 11.664], [6.598, 2.289, 20.533], [7.966, 3.273, 16.593], [6.329, 1.414, 17.188], [3.144, 2.839, 17.601], [8.393, 0.409, 13.877], [6.436, 7.574, 20.078], [7.758, 4.952, 18.548], [7.966, 9.466, 16.156], [1.431, 2.304, 13.907], [0.457, 4.555, 13.589], [4.227, 7.612, 14.324], [5.432, 6.124, 18.317], [8.603, 9.065, 11.763], [1.339, 6.679, 19.945], [5.023, 3.958, 18.5]]}, "structure_after_r2SCAN": {"cell_angstrom": [10.5, 10.5, 30.0], "elements": "O Si Si O O Si Si O O Si O O Si O O O O O Si O O O O O O O O O Si O O Si O O O Si Si O O O Si O O O Si O O Si O O Si Si Si O Si O O O O Si O O Si Si Si O Si Si O O O O Hf Hf O Hf Hf O O O Hf Hf O O O O O O O O O O Hf O O O Hf Hf Hf O O O O O O Hf O Hf O O O O O O O O O Hf Hf Hf O O O Hf O O O Hf O O Hf Hf Hf O O Hf O O Hf O O Hf O Hf O Pr O O O Pr O Pr O O O Pr O Pr Ba Pr Ba O O", "tags": "1000101111101001001100001010101011101111000010000101110001101010001001101211121122121222121222211212211122211212112222212111111212112122221111221111111111111111111", "positions_angstrom": [[10.048, 10.426, 10.214], [2.773, 7.508, 6.342], [5.548, 6.995, 7.146], [3.584, 1.217, 8.087], [2.145, -0.038, 10.469], [3.217, 6.475, 8.852], [9.654, 5.779, 10.751], [3.916, 1.968, 14.941], [5.685, 2.251, 10.324], [5.874, 0.71, 10.716], [8.377, 2.445, 9.543], [2.497, 7.604, 7.941], [3.07, 1.873, 13.592], [8.548, 8.969, 6.184], [0.393, 4.509, 6.92], [2.188, 8.427, 12.176], [6.854, 7.806, 7.658], [10.115, 5.268, 9.283], [3.233, 0.896, 9.661], [4.532, 0.031, 10.207], [9.142, 8.653, 8.754], [6.147, 5.694, 6.384], [2.276, 0.732, 5.954], [8.913, 0.657, 7.721], [1.835, 4.278, 11.752], [10.33, 0.14, 5.577], [0.546, 10.324, 12.788], [8.212, 4.478, 7.628], [1.951, 10.066, 12.05], [4.796, 1.503, 5.804], [9.396, 4.285, 11.471], [2.027, 4.667, 6.874], [2.909, 6.715, 10.42], [6.548, 1.98, 14.389], [2.852, 2.361, 10.185], [0.05, 9.358, 9.175], [5.619, 3.805, 9.858], [3.097, 0.333, 12.968], [6.226, 0.434, 12.288], [6.441, 5.38, 15.545], [6.69, 4.342, 7.085], [7.545, 0.778, 5.46], [4.416, 7.71, 6.19], [2.776, 3.269, 6.464], [7.329, 1.318, 13.171], [5.593, 3.934, 8.227], [2.401, 5.958, 5.906], [9.656, 5.201, 7.736], [9.346, 6.672, 7.125], [7.981, 2.335, 12.126], [8.824, 0.057, 6.189], [3.118, 3.549, 11.247], [1.588, 7.385, 11.068], [0.796, 8.111, 9.904], [1.202, 10.078, 6.282], [2.55, 5.073, 8.362], [4.798, 6.534, 8.506], [8.423, 6.715, 10.845], [4.325, 4.452, 10.564], [6.364, 1.635, 6.218], [6.973, 4.365, 10.553], [6.475, 1.238, 7.8], [8.194, 3.34, 10.888], [3.366, 1.736, 6.571], [7.773, 1.135, 8.783], [0.888, 9.844, 7.872], [7.825, 6.226, 15.362], [8.456, 7.984, 7.45], [6.737, 3.186, 5.973], [3.822, 2.835, 12.545], [7.186, 0.134, 9.941], [1.851, 8.677, 5.688], [5.294, 2.958, 20.042], [5.146, 1.788, 23.682], [8.741, 1.946, 18.347], [8.5, 3.388, 19.812], [1.531, 8.116, 19.982], [3.394, 0.64, 24.106], [4.335, 7.198, 18.707], [5.522, 9.39, 18.289], [3.392, 9.705, 22.578], [6.898, 9.704, 22.577], [10.994, 7.101, 16.452], [5.145, 3.041, 22.1], [3.527, 4.013, 20.346], [6.897, 8.331, 24.047], [10.395, 8.33, 24.058], [8.656, 8.293, 22.095], [7.899, 7.375, 14.26], [3.393, 5.892, 24.107], [8.44, 9.652, 18.334], [5.145, 0.316, 22.291], [10.393, 4.45, 22.583], [8.645, 5.569, 22.287], [6.896, 0.639, 24.105], [5.913, 9.227, 14.834], [8.56, 8.39, 19.941], [5.145, 7.038, 23.678], [2.152, 5.941, 16.511], [1.637, 8.292, 22.095], [8.647, 3.043, 22.098], [9.936, 7.19, 19.205], [6.791, 4.401, 20.405], [4.821, 1.281, 19.082], [1.644, 0.32, 22.289], [3.392, 4.452, 22.585], [5.144, 5.566, 22.292], [1.718, 4.264, 19.356], [3.222, 4.646, 17.642], [6.896, 3.08, 24.053], [3.816, 0.022, 16.526], [8.647, 0.319, 22.286], [6.883, 9.679, 20.467], [9.499, 2.702, 14.591], [1.644, 3.041, 22.102], [3.391, 8.332, 24.046], [6.895, 5.891, 24.105], [8.647, 1.786, 23.68], [6.895, 4.453, 22.582], [9.744, 6.061, 17.556], [5.146, 8.291, 22.095], [0.683, 4.712, 17.556], [3.36, 9.088, 20.42], [6.796, 0.514, 18.786], [10.188, 0.118, 16.033], [10.351, 4.125, 20.326], [10.412, 9.501, 20.392], [8.646, 7.038, 23.678], [1.807, 9.132, 18.246], [10.391, 3.078, 24.056], [10.357, 0.986, 14.306], [5.338, 0.468, 15.324], [1.642, 7.04, 23.679], [1.657, 2.288, 18.548], [10.392, 5.887, 24.107], [10.395, 9.7, 22.58], [10.395, 0.635, 24.108], [1.642, 5.567, 22.291], [5.284, 8.325, 20.023], [2.252, 5.247, 14.731], [3.533, 7.44, 16.133], [3.655, 8.827, 17.533], [3.395, 3.081, 24.058], [1.644, 1.786, 23.684], [9.075, 5.195, 15.482], [10.677, 0.479, 18.355], [7.921, 7.05, 16.84], [0.42, 6.404, 11.698], [7.068, 1.884, 20.234], [7.891, 3.089, 16.296], [6.765, 0.771, 16.689], [3.599, 2.388, 17.322], [8.443, 0.267, 13.758], [6.962, 7.172, 19.714], [8.308, 4.615, 18.165], [8.13, 9.237, 15.91], [1.517, 2.22, 13.93], [0.453, 4.425, 13.604], [4.762, 6.949, 13.972], [6.009, 5.695, 18.045], [8.631, 8.976, 11.676], [1.869, 6.278, 19.524], [5.737, 3.41, 18.0]]}, "notes_on_the_results": {"known_limit": "Where our DFT code holds a lanthanide's 4f shell in the core, it uses pslibrary's PAW files with an added f projector. That projector was set by agreement with VASP, so a repeat in VASP isn't wholly independent. "}, "run_times": ["melt and quench of 2 cells with the learned potential PET-MAD, 64 runs (163 atoms): 4,009 to 5,451 s each on 4 vCPUs (AMD EPYC).", "r²SCAN relaxation in our DFT code, 128 runs (163 atoms): 138 to 1,197 s each on 16 vCPUs (AMD EPYC, Intel Xeon).", "HSE06 single point in our DFT code, 4 runs (163 atoms): 580 to 788 s each on 16 vCPUs (AMD EPYC)."]}